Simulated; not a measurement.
{"formula": "La5Ir2Pt2", "space_group": "Cmce", "property": "optical response and colour of a metal", "method": {"name": "r²SCAN", "program": "dft", "known_error": "In our tests on 21 metals, its reflectance near 633 nm missed the measured one by 4 percentage points in the median, but by 19 to 28 in copper, TiN and AuAl₂, and in an earlier test by 38 in VN."}, "notes": ["The spectrum is that of independent particles, without local fields or spin–orbit coupling. The free electrons' damping isn't calculated, but taken as 0.1 eV. The transitions between bands are smeared by 0.1 eV, and their lifetimes, which would smooth peaks and dips, are left out.", "A reflectance is a flat surface's at normal incidence, and the colour is that of its mirror reflection in daylight. They and ε are means over polarisations. The film is free-standing and has that mean ε, and the sunlight is AM1.5G. The sphere is far smaller than the wavelength, and a value for a range is a mean over photon energy. The dip is the lowest clear local minimum from 390 to 750 nm, and its place is only rough.", "r²SCAN misplaces the f levels of La, so the transitions from or to them are unreliable.", "The lowest plasmon is taken as the first energy at which ε₁ rises through zero with an ε₂ under 2, or under 5 if that zero is sharp. The strongest peak of energy loss can lie far higher. Over 8 eV ε₁ often grazes zero, so the plasmon can be many eV wide, and another zero could have counted. Its energy hasn't been tested against measurement."], "structure": {"cell": {"a": 15.039, "b": 7.933, "c": 7.84}, "sites": [["La", "4a", 0, 0, 0], ["La", "16g", 0.134, 0.173, 0.3343], ["Ir", "8f", 0, 0.1304, 0.6292], ["Pt", "8d", 0.2037, 0, 0]], "relaxed_in": "r²SCAN", "starting_structure": "a calculated one from the Alexandria database"}, "values": {"unscreened_plasma_energy_of_free_electrons_eV": 2.27, "least_unscreened_plasma_energy_over_polarisations_eV": 1.66, "polarisation_of_plasmon_and_onset": "along c", "lowest_plasmon_eV": 11.39, "interband_onset_eV": null, "reflectance_percent": {"450 nm": 48, "550 nm": 50, "633 nm": 56, "650 nm": 56}, "permittivity_at_633_nm": {"ε1": -2.6, "ε2": 19}, "dip_in_reflectance": {"wavelength_nm": 410, "reflectance_percent": 47}, "interband_ε2": {"0.5 eV": 83, "0.75 eV": 67, "1 eV": 45, "1.25 eV": 31, "1.5 eV": 24, "2 eV": 18, "3 eV": 14, "5 eV": 8.5}, "plasmonic_quality_−ε1/ε2_at_633_nm": 0.13, "colour_CIELAB": {"L*": 76, "a*": 4, "b*": 3, "C*": 5}, "sunlight_absorbed_by_an_opaque_piece_percent": 42, "daylight_through_a_10_nm_film_percent": 27, "width_of_hyperbolic_range_eV": 0.0, "absorption_of_a_small_sphere_in_water_um2_per_um3": {"400 to 700 nm": 15, "700 to 1350 nm": 5.1}, "mean_interband_ε2_from_800_to_2500_nm": 47}, "ground_state": {"method": "r²SCAN", "program": "dft", "energy_above_hull_meV_per_atom": 38, "magnetic_order": "none"}, "notes_on_the_results": {"notes": ["The free electrons' plasma energy is 2.27 eV (1.7 along a, 2.5 along b and 2.6 along c). The plasmon is given for light polarised along c, where the crystal conducts best. That polarisation's ε₁ first rises through zero at 0.27 eV, but with an ε₂ of 151 that is too damped to count as a plasmon. The lowest zero that is sharp, or has little loss, is the plasmon at 11.39 eV.", "For light polarised along c, the ε₂ of the transitions between bands is already over 1 at 0.3 eV, the lowest energy that is looked at, so no onset is given. A clear window, in which it stays under 1 just above the plasmon, is looked for only where the plasmon lies under 5 eV.", "At 633 nm, depending on the polarisation, it reflects 53% along a, 57% along b and 57% along c, a contrast of 4 points.", "The absorption of a small sphere of it in water has no strong, clear peak between 0.5 and 5 eV, but rises to 64 μm² per μm³ by 5 eV. The sphere's plasmon needs ε₁ near −3.5 and a small ε₂.", "From 2.90 eV to 3.56 eV, ε₁ is negative for one polarisation and positive for another, and that is the widest of several such stretches. But to count as hyperbolic it has to be larger in size than ε₂ in both, and no such range is 0.05 eV wide. Within that stretch it comes nearest at 3.45 eV, where ε is 1.3 + 18i along a, 1.0 + 15i along b and −0.99 + 14i along c."]}, "run_times": {"this_property": ["r²SCAN single point with independent-particle optics (18 atoms, 128 k-points, 64-point k-mesh for the optics, 417 bands, k·p interpolation between the k-points): 4.0 min on 16 vCPUs (Intel Xeon)."]}}